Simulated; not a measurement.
{"formula": "Co2AuGe4", "space_group": "R-3m", "property": "surface energy and work function", "of": {"face": "(1 0 -1 4)", "termination": "half a plane of Au, with Ge at 0.63 Å beneath it as cut"}, "method": {"name": "r²SCAN on a slab", "program": "dft", "known_error": "In our r²SCAN tests, work functions were 0.2 eV too low on average and up to 0.7 (37 faces of 16 crystals), and five elements' mean surface energies within 21% of measurement; compounds' are untested."}, "notes": ["The slab has no spin, so any moment that Co would take up at the face is left out.", "The surface stress is rough: in our test on one face of a metal, it went from 0.8 to 1.9 N/m with the mesh and the thickness.", "The cut leaves half of one plane on each side, and a face that ends in a whole plane can have very different values.", "The cut breaks 10.9 Co–Ge (2.38 to 2.41 Å), 8.2 Au–Ge (2.73 Å), 2.7 Co–Au (2.60 Å) and 2.7 Ge–Ge (2.67 Å) bonds per nm², for the two new faces together.", "The slab is bare and stoichiometric. A learned potential (PET-OMat) chose its cut and starting positions, from which r²SCAN relaxed it. A reconstruction may have been missed, and no other thickness was tried.", "The values leave out spin–orbit coupling.", "The remaining notes are on the crystal's structure and ground state.", "r²SCAN puts the magnetic metals Cr, Fe and Co too low in energy beside many of their compounds, so one that has been made can seem unstable, most of all where that element is among its competing phases."], "values": {"surface_energy_J_per_m2": 1.11, "work_function_eV": 4.7, "tensile_surface_stress_averaged_over_directions_N_per_m": 0.5, "outer_atoms_move_out_from_slab_middle_A": {"Au": -0.75}}, "structure": {"cell": {"a": 3.812, "c": 25.642}, "sites": [["Co", "6c", 0, 0, 0.1013], ["Au", "3a", 0, 0, 0], ["Ge", "6c", 0, 0, 0.1963], ["Ge", "6c", 0, 0, 0.3965]], "relaxed_in": "r²SCAN", "starting_structure": "a calculated one from the Alexandria database", "slab": {"atoms": 56, "thickness_A": 11.7, "surface_cell": {"a": 7.62, "b": 9.61, "gamma": 90.0}}}, "ground_state": {"method": "r²SCAN", "program": "dft", "energy_above_hull_meV_per_atom": 47, "magnetic_order": "none"}, "notes_on_the_results": {"notes": ["Another cut of this face gives 1.12 J/m², as the mean of its two sides."]}, "run_times": {"this_property": ["The learned potential PET-OMat, first guess at the structure, which DFT may not use (7 atoms): 18 s on 4 vCPUs (Intel Xeon).", "The learned potential PET-OMat, screening and relaxations of candidate slabs, 3 runs (at most 112 atoms): from 33 s (1 face) to 5.8 min (14 faces) on 16 vCPUs, summing to 7.2 min.", "r²SCAN relaxation in a fixed cell, 2 runs (cell with vacuum): 19 s (14 atoms, 100 k-points, 4 steps) and 2.2 min (28 atoms, 50 k-points, 5 steps) on 4 vCPUs (Intel Xeon 6975P-C).", "r²SCAN relaxation in a fixed cell, 2 runs (cell with vacuum, 5 steps): 59 s (28 atoms, 40 k-points) and 1.9 min (56 atoms, 20 k-points) on 16 vCPUs (Intel Xeon).", "r²SCAN single point (28 atoms, 105 k-points, cell with vacuum): 5 s on one H100 GPU.", "r²SCAN single point, 5 runs: from 46 s (14 atoms, 225 k-points, cell with vacuum) to 3.7 min (7 atoms, 2,100 k-points) on 4 vCPUs (Intel Xeon), summing to 11 min.", "r²SCAN single point, 2 runs (cell with vacuum): 2.3 min (28 atoms, 90 k-points) and 3.9 min (56 atoms, 48 k-points) on 16 vCPUs (Intel Xeon).", "Together these used 5.3 vCPU-hours and 5 s of an H100.", "These runs were for 4 cuts of its faces together."]}}